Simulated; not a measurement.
{"material": "amorphous Ge₃₉Sn₈Te₅₃", "nominal_atomic_percent": {"Ge": 39.0, "Sn": 8.0, "Te": 53.0}, "how_its_cells_were_made": "A learned potential (a NEP) cooled 6 melts of about 100 atoms (starting temperature 1200 K) at 0.7 to 2.1 K/ps, under 0.3 GPa, and another, PET-MAD, annealed them. VASP, in r²SCAN+rVV10 without spin, then relaxed each glass's atoms and volume at 0 K. The melts were cooled under a load, which was chosen to bring six trial glasses near their measured densities. So fast a quench leaves more disorder than a real glass has, and the composition may really crystallise or unmix.", "cells": 6, "density": {"method": "The volume that VASP's r²SCAN+rVV10 gave after the learned potential's quench.", "known_error": "It was about 4% under the measured density in 32 chalcogenide glasses and films.", "g_per_cm3": 5.61}, "thermal_conductivity": {"method": "Calculated by the harmonic theory of Allen and Feldman, in r²SCAN+rVV10 without spin, by our plane-wave PAW DFT code. That relaxed each cell's atoms again at its volume, to 0.003 eV/Å, and found its force constants by perturbation theory, at 300 eV and Γ. They were interpolated to 4×4×4 wavevectors. The long-ranged forces of the Born charges are left out in every cell, where the filled and empty levels at that k-point, which may be a defect's, lie within 0.5 eV, and the levels there are smeared by 0.05 eV. A mode's diffusivity sums its couplings to the others by the heat flux, and we gave that sum's delta function a Gaussian's standard deviation of 0.3 to 0.31 meV, which is four spacings of the lower half of the modes. The modes have Bose–Einstein statistics, and the structure is frozen at every temperature. Anharmonicity, the long free paths of sound waves, any electrons' heat and a film's interfaces are left out.", "known_error": "It usually reads low, and it failed its check on changes. For about 35 chalcogenide glasses and films at room temperature, it gave a median of about 0.75 of the measured value, and 0.6 to 1.15 for eight in ten. Most bulk selenides read about 0.7, as did Ge₂Sb₂Te₅, the best-measured film, while one laboratory's films and two Te-rich glasses mostly read high. It followed the changes among bulk Ge–Ga–Se glasses, but among like tellurides it did worse than assuming none. Other temperatures are unchecked, and many such glasses soften or crystallise below 600 K.", "numerical_tests": "In tests on about ten chalcogenide cells, another k-point moved the value at 300 K by up to 4%, and the recommended 500 eV by about 1% at most. Leaving out the Born charges' forces lowered it by 2 to 6%. VASP's force constants, with our own sum, gave 7% more in one cell. Twice the atoms moved GeSe₂'s by −1 ± 3%.", "cautions": ["Some of these results are doubtful; see the notes after them."], "at_300_k_w_per_m_k": 0.163, "its_standard_error_over_the_cells": 0.006, "by_cell_at_300_k_w_per_m_k": {"1": 0.172, "2": 0.149, "3": 0.185, "4": 0.166, "5": 0.154, "6": 0.15}, "thermal_diffusivity_at_300_k_mm2_per_s": 0.126, "by_temperature_w_per_m_k": {"100 K": 0.152, "150 K": 0.158, "200 K": 0.161, "250 K": 0.162, "300 K": 0.163, "400 K": 0.163, "500 K": 0.164, "600 K": 0.164}, "notes_on_the_results": {"cautions": ["In cell 3, some interpolated modes away from Γ are imaginary, and are left out."]}}, "minimum_thermal_conductivity": {"method": "Cahill and Pohl's formula, for comparison, with the speeds of sound from Voigt's averages of VASP's r²SCAN+rVV10 elastic constants. For those a learned potential proposed how the ions follow a strain.", "known_error": "It reads high. For about 35 chalcogenides, the value at 300 K was a median 1.3 times the measured one, and 1.1 to 2.1 for eight in ten. Such cells' Young's moduli average about 14% under the measured ones, so the speeds are probably a little low.", "longitudinal_and_transverse_speeds_km_per_s": [2.58, 1.43], "at_300_k_w_per_m_k": 0.3, "at_high_temperature_w_per_m_k": 0.31}, "thermodynamics": {"method": "Our harmonic sums over the same r²SCAN+rVV10 modes of our DFT code, at constant volume.", "known_error": "They weren't checked against measurements. They leave out anharmonicity, expansion, the glass transition and the configurational entropy.", "heat_capacity_j_per_g_k": {"100 K": 0.189, "150 K": 0.212, "200 K": 0.222, "250 K": 0.227, "300 K": 0.23, "400 K": 0.233, "500 K": 0.234, "600 K": 0.235}, "vibrational_entropy_at_300_k_j_per_k_and_mole_of_atoms": 46.6, "zero_point_energy_mev_per_atom": 20.1}, "vibrations": {"method": "Our sums over the same harmonic r²SCAN+rVV10 modes and Allen–Feldman diffusivities of our DFT code, with the cells pooled. A participation ratio is 1 where all atoms share a mode's energy equally.", "known_error": "They weren't checked against measurements. In four cells of various glasses, VASP's wavenumbers agreed within about 5 cm⁻¹ (root mean square). So small a cell describes the lowest band poorly, and overstates a localised mode's participation ratio.", "columns": ["per cent of the modes", "their mean diffusivity in mm²/s", "per cent of the conductivity at 300 K", "their mean participation ratio at Γ"], "by_wavenumber_per_cm": {"0 to 20": [2.3, 0.555, 10.2, 0.3], "20 to 40": [10.5, 0.305, 26.0, 0.44], "40 to 60": [14.9, 0.213, 25.8, 0.49], "60 to 80": [15.0, 0.151, 18.4, 0.47], "80 to 100": [10.3, 0.097, 8.0, 0.35], "100 to 120": [7.8, 0.06, 3.7, 0.24], "120 to 140": [8.3, 0.049, 3.2, 0.23], "140 to 160": [7.4, 0.033, 1.9, 0.17], "160 to 180": [7.6, 0.025, 1.5, 0.15], "180 to 200": [5.7, 0.016, 0.7, 0.1], "200 to 220": [4.8, 0.011, 0.4, 0.07], "220 to 240": [3.7, 0.007, 0.2, 0.06], "240 to 260": [1.2, 0.002, 0.0, 0.03], "260 to 280": [0.3, 0.001, 0.0, 0.05], "280 to 300": [0.1, 0.0, 0.0, 0.04]}}, "notes_on_the_results": {"remarks": ["4 of the 6 melts showed Bragg peaks at first, and ended amorphous only when cooled again, faster."]}, "run_times": ["r²SCAN+rVV10 relaxation, perturbation theory and Allen–Feldman sums in our DFT code, 6 runs (100 atoms): 945 to 1,099 s each on 16 vCPUs (AMD EPYC)."]}